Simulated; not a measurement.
{"formula": "Y2CdGe2", "space_group": "P4/mbm", "property": "relaxed structure and formation energy", "method": {"name": "r²SCAN", "program": "dft", "known_error": "On alloys and other crystals with few anions or none in our tests, it missed measured formation enthalpies by 0.05 eV per atom and volumes by 1.5% on average. Its competing phases and elements may have used one too. Put on one zero, their energies agreed within 0.13 meV per atom in nine of ten, but about one magnetic run in fifty ended in another state."}, "notes": ["A learned potential took the relaxation's first steps, and DFT finished it. No distortion of lower symmetry was looked for, except any that an order of spins or orbitals brings, so the crystal may be unstable against one.", "The hull is built from a list of measured and predicted phases of these elements, in the same method. Most of those were relaxed by a learned potential and then loosely by DFT, which in a few left the potential's cell as it was.", "In our tests the cohesive energies of 22 transition metals missed by 0.4 eV per atom on average, and a compound carries its elements' errors in proportion.", "The states at the Fermi level are averaged over about 0.1 eV.", "The formation energy is relative to hcp Y (ferromagnetic in r²SCAN, unlike the real metal; the moments lower it by about 40 meV per atom), hcp Cd and diamond Ge.", "Our list of phases has no other structure of this formula, so none was compared."], "values": {"formation_energy_eV_per_atom": -0.818, "energy_above_hull_meV_per_atom": 0, "cohesive_energy_eV_per_atom": 4.23, "band_gap_eV": 0.0, "states_at_fermi_level_per_eV_per_atom": 0.29, "unenhanced_sommerfeld_coefficient_mJ_per_K2_per_mol_of_atoms": 0.68, "density_g_per_cm3": 6.47, "volume_Å3_per_atom": 22.35, "magnetic_order": "none", "dimensions_of_bonding": 3, "is_polar": false, "nearest_neighbours_Å": {"Ge–Ge": 2.5, "Cd–Ge": 2.9, "Y–Ge": 2.94}, "neighbours": {"Y": "6 Ge (2 at 2.94 and 4 at 3.06 Å), 4 Cd at 3.41 Å and 5 Y (1 at 3.69 and 4 at 3.79 Å)", "Cd": "4 Ge at 2.90 Å and 8 Y at 3.41 Å", "Ge": "1 Ge at 2.50 Å, 2 Cd at 2.90 Å and 6 Y (2 at 2.94 and 4 at 3.06 Å)"}, "lowest_mixture_of_other_formulas": [{"formula": "YGe", "space_group": "Cmcm", "share_of_atoms": 0.8, "formation_energy_eV_per_atom": -0.977, "structure_is_from": "the Materials Project"}, {"formula": "Cd", "share_of_atoms": 0.2}], "energy_above_that_mixture_meV_per_atom": -37}, "structure": {"cell": {"a": 7.296, "c": 4.198}, "sites": [["Y", "4g", 0.1789, 0.6789, 0], ["Cd", "2b", 0, 0, 0.5], ["Ge", "4h", 0.379, 0.879, 0.5]], "relaxed_in": "r²SCAN", "before_relaxation": {"source": "a calculated one from the Materials Project", "space_group": "P4/mbm", "cell": {"a": 7.311, "c": 4.188}, "sites": [["Y", "4g", 0.1789, 0.6789, 0], ["Cd", "2b", 0, 0, 0.5], ["Ge", "4h", 0.379, 0.879, 0.5]]}}, "notes_on_the_results": {"notes": ["The relaxed crystal is itself among the listed phases, one from the Materials Project, and the Materials Project or the COD lists a sample in its space group.", "No lower state came from starting with parallel spins.", "Its electrons could fill whole bands, but these overlap the next by at least 1.24 eV."]}, "run_times": {"relaxation_and_ground_state": ["r²SCAN single point, 5 runs (10 atoms): from 8 s (160 k-points, light settings) to 18 s (160 k-points, spin-polarised, light settings) on 4 vCPUs (AMD EPYC), summing to 74 s.", "r²SCAN relaxation, 2 runs (10 atoms, 4 steps): 8 s (225 k-points) and 11 s (384 k-points) on 16 vCPUs (AMD EPYC).", "r²SCAN single point with band energies (10 atoms, 192 k-points, bands at 128 k-points): 11 s on 16 vCPUs (AMD EPYC).", "Together these used 13 vCPU-minutes."]}}